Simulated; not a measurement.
{"property": "binding of a point defect to a dislocation", "host": "GaAs", "host_structure": "zinc-blende", "dislocation": "30° Shockley partial", "burgers_vector": "1/6⟨112⟩, 2.31 Å long", "line": "⟨110⟩", "glide_plane": "{111}", "core": "Ga core", "form": "glide set, with its core atoms paired along the line", "defect": "Ge in place of Ga", "series": ["Substitutes for Ga, and its vacancy, at the 30° Shockley partial (Ga core) in GaAs, by defect", "Ge in place of Ga at the dislocations of GaAs, by dislocation"], "definition": "The defect's energy in the perfect crystal less that at its best place found at the core, each over the same cell without it, so that a positive value means attraction. The defect is defined by the atoms added and removed, and may take any shape. The main value has the Fermi level at the middle of each method's own gap, and on each side the charge that HSE06 makes stable there, among those found. The cores' own bands keep their filling.", "cell": "A periodic cell of 576 atoms, 16.0 Å long along the line, has two straight dislocations of opposite sign, joined by a ribbon of intrinsic stacking fault. Each lies 19 Å from the nearest other, and the cell was strained to cancel its mean stress, except along the line. The two cores are chemically unlike, and can carry opposite charges, which shifts each one's electrostatic potential. One dislocation takes the defect.", "method": "Plane-wave PAW DFT in our DFT code, at 0 K, with no vibrations or spin–orbit coupling. Every run has a cutoff of 330 eV (the middle of its fade, and below the program's default for many elements), with our DFT code's larger frozen core for As, and Gaussian smearing of 0.01 eV. r²SCAN relaxed the structures, at its own lattice. The values in HSE06 and a dielectric-dependent r²SCAN hybrid (8.6% exact exchange, which is 1/ε∞ in r²SCAN) are single points on those. Each supercell's energy follows our DFT code's search for lower electronic states, magnetic ones included. The reference is a perfect supercell of 576 atoms with the same length along the line. Forces are under 0.02 eV/Å, at the k-point (¼, ¼, ¼). Charged cells have Kumagai and Oba's correction, with r²SCAN's static permittivity (a mean of 13.7), and the two cells are aligned by the potential at the atoms farthest from the cores. A charge counts only where our own test finds its carriers bound to the defect, and not spread through the cell or along a core. A carrier that only a hybrid's own relaxation would trap is missed.", "search": "At the core the learned potential PET-MAD made 62 relaxations, from unlike sites and from random leaps. At each charge of the main search another learned potential relaxed 42 starts. DFT relaxed 9 structures: the lowest of those and some sites picked for their strain or bonding, and at other charges its own lowest and some with a bond opened. The perfect crystal was searched likewise, with 6 in DFT.", "known_errors": "This kind of calculation missed its small check against measurements. In Si, r²SCAN binds neutral O 44% and neutral B 90% more strongly than measured, and neutral Au 53% more weakly, though measurements average over sites. A weaker check of sites, mostly against images of nitride alloys, passed with 9 of 10: in eight cases in GaN, AlN and diamond (four from one experiment) r²SCAN puts the solute on the observed side of the core, as its size alone would, and in GaN it picks the dislocation that gathers more Al, but not the one that gathers more Mg. Binding energies in other hosts, and the charge levels, are unchecked. In 15 repeats, a cell with 1.8 times the atoms changed r²SCAN's binding by 0.025 eV (3%) on average, and by up to 0.08 eV (20%) for a charged dopant in GaAs. In 5, a longer line changed it by 0.016 eV (1%) on average. In 29 random cases, two searches from different seeds, one twice as wide and neither with exchanges of atoms, gave main values within 0.05 eV in 25. For a vacancy and an interstitial in SiC they differed by 0.6 and 0.7 eV (19 and 66%). In 6 cases the energy at some charge differed by over 0.1 eV, so the other charges and the levels are less sure. On 67 bindings in 14 semiconductors, r²SCAN in VASP differed by 0.024 eV (2%) on average, and at most by 0.18 eV (43%), for Cu in InP. That leaves out five in which VASP ended in another spin state, and those in which it gave no value. In 58 tests of r²SCAN, PBEsol and RPBE on small cells, these settings gave forces within 0.5% of those at 600 eV with the default cores.", "doubts": ["A charged defect's binding here includes the electrostatic potential of a charged line, which depends on the distance to the other core, and in a real crystal on its screening."], "charge": {"at_the_core": 1, "in_the_perfect_crystal": 1}, "binding_energy_eV": {"r²SCAN": 0.76, "HSE06": 0.78, "dielectric-dependent r²SCAN hybrid": 0.78}, "agreement": "All find attraction. They span 0.02 eV, or 3% of their mean size.", "by_charge": {"+1": {"r²SCAN at the core": "3 As + 1 Ga at 2.42–2.57 Å, 0.0 μB", "r²SCAN in the perfect crystal": "4 As at 2.46 Å, 0.0 μB", "binding_eV": {"r²SCAN": 0.76, "HSE06": 0.78}}, "0": {"r²SCAN at the core": "changes the other dislocation's bonds, probably by passing carriers to it", "r²SCAN in the perfect crystal": "4 As at 2.51–2.52 Å, 1.0 μB, and metastable, as freeing carriers to a band gains 0.29 eV"}, "−1": {"r²SCAN at the core": "changes the other dislocation's bonds, probably by passing carriers to it", "r²SCAN in the perfect crystal": "4 As at 2.53–2.54 Å, 0.0 μB, and metastable, as freeing carriers to a band gains 0.75 eV"}}, "charge_levels": {"about": "Transitions between the charges that count, in eV above the perfect crystal's valence edge, so with no shallow, hydrogen-like ones. HSE06 has only the charges that r²SCAN makes stable in or near its gap, at the core or in the crystal. The core's are given only within the window in which the clean core stays neutral, as judged by the clean array's bands and by opening a bond to trap two carriers.", "r²SCAN": {"crystal's_gap": 0.96, "in_the_perfect_crystal": "none found", "window": [0.18, 0.88], "at_the_core": "none found", "binding_eV_with_the_Fermi_level_at_the_window's_ends": [0.76, 0.76]}, "HSE06": {"crystal's_gap": 1.36, "in_the_perfect_crystal": "none found", "window": [0.42, 1.27], "at_the_core": "none found", "binding_eV_with_the_Fermi_level_at_the_window's_ends": [0.78, 0.78]}}, "by_place": {"about": "r²SCAN's binding at each unlike place that it relaxed, with the charge +1 there and in the perfect crystal.", "columns": ["x from the core's middle (Å)", "y", "the clean site's volume (% over the crystal's)", "nearest atoms", "binding (eV)"], "rows": [[0.1, 0.8, -1.0, "3 As + 1 Ga at 2.42–2.57 Å", 0.76], [0.0, 0.8, -0.4, "3 As + 1 Ga at 2.42–2.56 Å", 0.76], [-1.0, 3.9, -4.7, "4 As at 2.42–2.46 Å", 0.35], [1.9, -2.7, 5.0, "4 As at 2.48–2.53 Å", 0.04], [11.1, -9.4, 0.0, "4 As at 2.46–2.47 Å", -0.01, "between the dislocations"]]}, "structures_in_r²SCAN": {"about": "Of the main states. Atoms are given in Å from the guest, with z along the line, and at the core y normal to {111}. The crystal's nearest neighbours are 2.45 Å apart. A Löwdin charge depends on its basis, and suits only a comparison of the two places.", "clean_core": {"period_ang": 8.02, "in_8.02_ang_of_line": {"rings_of_3_4_5_or_7_atoms": {"5": 3}, "atoms_without_their_four_usual_neighbours": {"Ga bonded to 3 As and 1 Ga": 2}}, "shortest_and_longest_bonds_ang": {"Ga–As": [2.41, 2.56], "Ga–Ga": [2.48, 2.48]}, "least_and_greatest_bond_angle_deg": [88, 129]}, "at_the_core": {"ang_from_the_core's_middle": 0.8, "side": "the extra half-plane's (compressed)", "clean_site's_Voronoi_volume_percent_over_the_crystal's": -1.0, "clean_site's_neighbours": {"As": 3, "Ga": 1}, "electron's_potential_energy_at_the_clean_site_over_the_far_atoms'_eV": 0.65, "nearest_atoms": "3 As + 1 Ga at 2.42–2.57 Å", "ang_off_its_site": 0.05, "host_atoms_that_moved_over_0.3_bonds": 0, "Lowdin_charge_e": 0.15, "moment_added_to_the_cell_muB": 0.0, "charge_correction_eV": 0.06, "atoms": ["Ge 0.00 0.00 0.00", "As 2.12 -1.08 0.46", "As 0.00 2.32 0.80", "As -2.00 -1.02 1.09", "Ga -0.08 0.00 -2.56", "Ga -3.34 -0.26 -0.87", "Ga -1.17 3.19 -1.15", "Ga 3.28 -0.28 -1.58", "As -2.20 -1.08 -2.87", "Ga 2.31 3.09 0.65", "As -0.03 2.35 -3.14", "Ga 1.79 -3.53 0.02", "Ga 3.17 -0.20 2.54", "As 1.94 -1.04 -3.53", "As -3.40 2.21 -0.99", "Ga -1.81 -3.48 1.50", "As 3.40 2.20 -1.37", "As -0.58 -4.27 -0.43", "Ga -1.16 3.05 2.88"]}, "in_the_perfect_crystal": {"nearest_atoms": "4 As at 2.46 Å", "ang_off_its_site": 0.0, "host_atoms_that_moved_over_0.3_bonds": 0, "Lowdin_charge_e": 0.25, "moment_added_to_the_cell_muB": 0.0, "charge_correction_eV": 0.06, "atoms": ["Ge 0.00 0.00 0.00", "As 0.00 2.46 0.00", "As -2.32 -0.82 0.00", "As 1.16 -0.82 -2.01", "As 1.16 -0.82 2.01", "Ga -3.47 0.02 -2.03", "Ga -1.17 3.27 -2.03", "Ga -3.47 0.02 2.03", "Ga -1.18 3.27 2.03", "Ga 2.35 3.27 0.00", "Ga 1.15 -3.31 -1.99", "Ga 3.50 0.02 -1.99", "Ga 1.15 -3.30 1.99", "Ga 3.50 0.02 1.99", "Ga -0.03 0.02 -4.03", "Ga -2.30 -3.31 0.00", "Ga -0.03 0.02 4.03"]}}, "run_times": ["r²SCAN relaxation of the host alone in the dipole's cell, with a search for lower electronic states, in our DFT code (576 atoms): 48 s on one H200.", "a search of a defect's sites and shapes, with the learned potential PET-MAD, 2 runs (576 atoms): 160 to 198 s each on 16 vCPUs (AMD EPYC, Intel Xeon).", "r²SCAN relaxation of the defect in the dipole's cell, with a search for lower electronic states, in our DFT code, 9 runs (576 atoms): 47 to 310 s each on one H100.", "relaxations with a learned potential, and not DFT, 6 runs (576 atoms): 2 to 6 s each on one shared H100.", "HSE06 single point of the defect in the dipole's cell, with a search for lower electronic states, in our DFT code (576 atoms): 102 s on one H100.", "HSE06 single point of the host alone in the dipole's cell, with a search for lower electronic states, in our DFT code (576 atoms): 93 s on one H100.", "r²SCAN relaxation of carriers that the clean core traps, in the dipole's cell, with a search for lower electronic states, in our DFT code, 2 runs (576 atoms): 45 to 261 s each on one H200.", "HSE06 single point of carriers that the clean core traps, in the dipole's cell, with a search for lower electronic states, in our DFT code (576 atoms): 93 s on one H200.", "dielectric-dependent r²SCAN hybrid single point of the defect in the dipole's cell, with a search for lower electronic states, in our DFT code (576 atoms): 125 s on one H100.", "dielectric-dependent r²SCAN hybrid single point of the host alone in the dipole's cell, with a search for lower electronic states, in our DFT code (576 atoms): 113 s on one H200.", "r²SCAN relaxation of the host alone in the perfect supercell, with a search for lower electronic states, in our DFT code (576 atoms): 41 s on one H100.", "r²SCAN relaxation of the defect in the perfect supercell, with a search for lower electronic states, in our DFT code, 6 runs (576 atoms): 44 to 150 s each on one H100.", "HSE06 single point of the defect in the perfect supercell, with a search for lower electronic states, in our DFT code, 2 runs (576 atoms): 98 to 116 s each on one H100.", "HSE06 single point of the host alone in the perfect supercell, with a search for lower electronic states, in our DFT code (576 atoms): 87 s on one H200.", "dielectric-dependent r²SCAN hybrid single point of the defect in the perfect supercell, with a search for lower electronic states, in our DFT code (576 atoms): 123 s on one H100.", "dielectric-dependent r²SCAN hybrid single point of the host alone in the perfect supercell, with a search for lower electronic states, in our DFT code (576 atoms): 114 s on one H200."]}